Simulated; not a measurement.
{"title": "CF₄ breaking its C–F bond, on bare monoclinic ZrO₂(001)", "sort": "an etchant's dissociation", "process": "chemical etching, by neutral molecules or atoms in a vacuum, with no ions, light or solvent", "equation": "the surface + CF₄(g) → CF₃ (on 1 O and 1 Zr) + F (on 2 Zr)", "notation": "A star marks an atom that is bound to the rest of the solid, a dot a dangling bond, and (g) one molecule or atom in the gas.", "surface": "bare monoclinic ZrO₂(001).", "molecules": ["CF₄, carbon tetrafluoride"], "series": [{"series": "A molecule breaks one of its bonds on a bare surface (the surface: bare monoclinic ZrO₂(001))", "what_changes": "the etchant", "here": "CF₄"}, {"series": "A molecule breaks one of its bonds on a bare surface (the etchant: CF₄)", "what_changes": "the surface and its site", "here": "bare monoclinic ZrO₂(001)"}], "method": {"slab": "The slab was cut from the bulk crystal, with 4 trilayers, of which the lowest is held. Its back is bare and relaxed. For this record DFT relaxed all but the 24 held atoms of the slab's 96 (Zr₃₂O₆₄), in a periodic cell of 10.26 by 10.46 Å at 90° (1.07 nm²) that is 25 Å high. The cell's sides and the held atoms' places were set beforehand, with our DFT code, another plane-wave PAW code.", "dft": "Plane-wave PAW DFT in VASP 6.6.1, with a cutoff of 500 eV, the Γ point alone, Gaussian smearing of 0.01 eV and a dipole correction. Each gas is one molecule in a box, at the same cutoff. The PAW datasets are VASP's C_GW_new, F_GW_new, O_GW_new and Zr_sv_GW, whose projectors are applied in real space on slabs. Structures were converged on r²SCAN+rVV10's own forces, to 0.03 eV/Å unless a doubt says otherwise, by our optimiser, in which a learned potential only chooses the next point. Each energy is then a single point from a fresh start, with its total moment held at a whole number. Where a closed shell on a slab had orbitals that polarise easily, or a narrow gap, a start with opposed moments was tried too, and a triplet if that won, if the gap was narrow or, in r²SCAN+rVV10, if one atom had filled and empty levels close together. A molecule with a small gap was tried at other total moments. Other methods began from r²SCAN+rVV10's moments, and on a slab kept an open shell's total. The lowest state is given, and that search can miss a lower one. The values in HSE06-D3(BJ), rev-vdW-DF2 and RPBE are such single points on r²SCAN+rVV10's structures, and not those methods' own minima or saddles. RPBE has no dispersion term, so can put a state that dispersion binds, as it does a large adsorbed molecule, far too high. Short launches in RPBE start each run, seed its spins, and print the charges of r²SCAN+rVV10's orbitals, which they then hold still. Their energies and forces, of which VASP can warn, aren't used. HSE06's exact exchange is on VASP's coarser grid (PRECFOCK = Fast), which by an estimate puts about 1% of such cases off by 0.02 to 0.05 eV, or over 10% of a small value.", "search": "Paths were searched with the potential PET-MAD (PET-MAD-S 1.6, learned from r²SCAN without spin), with D3(BJ) added. From 8 choices of reacting atoms it relaxed 104 poses with the bonds half made, tried to climb from 10 of them to saddles, and drove the bonds from 10 other starts, and found 10 paths, repeats included. 2 of the lowest paths were then tried in DFT. The record gives one that runs downhill from the gas if there is one, and otherwise the lowest, preferring those without side reactions. Each saddle has a negative curvature in DFT, and was followed down on both sides. A lower path, or another reaction altogether, may exist. Any barrier between the gas and the path's start wasn't searched for in DFT. Beside those counts, a second search from 25 new starts, with another learned potential, offered DFT no further path. The lowest product was sought from poses of the whole gas, and then by 215 relaxations in another learned potential, with the fragments set down at random sites or as in like cases' products. DFT relaxed 3 of the forms that those searches gave. The times that are listed leave out those searches' runs on the potentials.", "zero_point_terms": "They are harmonic, from the vibrations of 13 atoms at and around the reacting bonds, with all the others held. DFT's are from central differences of 0.03 Å, which soften the turning of an X–H, so that a free H₂'s or HF's reads up to about 200i cm⁻¹. "}, "known_errors": ["This sort of step hasn't been checked against measurements. Where 17 saddles from the same search were set against experiments, mostly for small molecules on silicon and metals, r²SCAN+rVV10's energy from the gas was off by 0.38 eV on average (70% of their mean size), and too low in 16. These checks, and any counts of repeated searches, are from calculations in our DFT code, another code. The quickest 26 of 28 steps that were searched afresh in both codes had the same sort of outcome, though in one a search found only a part of the path. Their r²SCAN+rVV10 barriers and other energies differed by a mean 0.018 eV (under 2%), and by at most 0.05 eV but for two reaction energies (0.13 and 0.28 eV), whose searches probably found different products. The other 2 weren't compared.", "In a random 44 steps with a whole barrier, a harder search from another seed moved that by a mean 0.04 eV (3%), and lowered no highest saddle by over 0.05 eV, but in two it found only a barrier 0.3 or 0.5 eV (5 or 48%) higher. Of eight with a partial or stray path, it lowered one by 1.05 eV (75% of those barriers' mean). Of 11 with no barrier, it gave a saddle in one. ", "Energies are electronic ones, extrapolated to no smearing, with no zero-point, thermal or entropy terms and no spin–orbit coupling. They hold for this slab and coverage, and the slab's size wasn't varied for this case.", "The usual search tries only some starts, at nearby pairs of sites, so for a dissociation it can miss a much easier route, such as an attack from another side or by a farther atom."], "reacting_bonds": {"mechanism_searched": "One C–F bond parts. The halves were drawn towards open atoms of the surface, but are free to end anywhere, or to part further.", "site_and_mechanism": "with F drawn to Zr and C to O", "bonds_to_break": ["F98–C97"], "pairs_that_the_search_drew_together": ["Zr81–F98", "O89–C97"]}, "outcome": "One saddle was found on the path. The lowest product found with no other bond of the gas parted is another form of CF₃ (on 1 O and 1 Zr) + F (on 2 Zr).", "values": [{"quantity": "barrier", "definition": "The energy of the saddle less that of the path's start.", "eV": {"r²SCAN+rVV10": 1.53, "HSE06-D3(BJ)": 1.9, "rev-vdW-DF2": 1.42, "RPBE": 1.84}, "agreement": "The slab's 3 methods with dispersion span 0.48 eV, or 31% of r²SCAN+rVV10's value.", "zero_point_term_to_add_eV": {"r²SCAN+rVV10": -0.04}}, {"quantity": "saddle's energy from the gas", "definition": "The energy of the saddle less that of the reactants apart. It's negative where the saddle lies below the gas's level.", "eV": {"r²SCAN+rVV10": 1.16, "HSE06-D3(BJ)": 1.65, "rev-vdW-DF2": 1.2, "RPBE": 2.12}, "agreement": "The slab's 3 methods with dispersion agree on the sign, and span 0.49 eV, or 42% of r²SCAN+rVV10's value. RPBE, without dispersion, has the same sign as r²SCAN+rVV10.", "zero_point_term_to_add_eV": {"r²SCAN+rVV10": -0.02}}, {"quantity": "reverse barrier", "definition": "The energy of the saddle less that of the path's end.", "eV": {"r²SCAN+rVV10": 4.35, "HSE06-D3(BJ)": 4.67, "rev-vdW-DF2": 4.03, "RPBE": 3.91}, "agreement": "The slab's 3 methods with dispersion span 0.64 eV, or 15% of r²SCAN+rVV10's value.", "zero_point_term_to_add_eV": {"r²SCAN+rVV10": -0.05}}, {"quantity": "largest rise", "definition": "Each method's own largest rise from one state to a later one, between the reactants and the products, among the states that it calculated. In r²SCAN+rVV10 it's from the path's start to the saddle.", "eV": {"r²SCAN+rVV10": 1.53, "HSE06-D3(BJ)": 1.9, "rev-vdW-DF2": 1.42, "RPBE": 2.12}, "agreement": "The slab's 3 methods with dispersion span 0.48 eV, or 31% of r²SCAN+rVV10's value.", "zero_point_term_to_add_eV": {"r²SCAN+rVV10": -0.04}}, {"quantity": "adsorption energy", "definition": "The energy of the path's start less that of the reactants apart. It's negative where the gas binds, before it reacts. Only places near the reacting sites were searched.", "eV": {"r²SCAN+rVV10": -0.37, "HSE06-D3(BJ)": -0.25, "rev-vdW-DF2": -0.23, "RPBE": 0.28}, "agreement": "The slab's 3 methods with dispersion agree on the sign, and span 0.14 eV, or 38% of r²SCAN+rVV10's value. RPBE, without dispersion, has the opposite sign to r²SCAN+rVV10.", "zero_point_term_to_add_eV": {"r²SCAN+rVV10": 0.02}}, {"quantity": "reaction energy", "definition": "The energy of the path's end less that of the reactants apart. It's negative where the step releases energy. The product is the minimum in which this path ends, and may not be the lowest.", "eV": {"r²SCAN+rVV10": -3.19, "HSE06-D3(BJ)": -3.02, "rev-vdW-DF2": -2.83, "RPBE": -1.79}, "agreement": "The slab's 3 methods with dispersion agree on the sign, and span 0.36 eV, or 11% of r²SCAN+rVV10's value. RPBE, without dispersion, has the same sign as r²SCAN+rVV10.", "zero_point_term_to_add_eV": {"r²SCAN+rVV10": 0.03}}, {"quantity": "reaction energy to the lowest product found", "definition": "The energy of the same bond's splitting, to the lowest product of a separate search over sites and conformers, which a learned potential proposed and DFT relaxed. No path to that product was calculated. This case's series take this value. In it C97 is bonded to O93, F100, F101 and F99; F98 is bonded to Zr81 and Zr86. The lowest product also has O68–Zr85 and Zr82–O93 formed, and Zr81–O93 parted, which its energy includes.", "eV": {"r²SCAN+rVV10": -3.39, "HSE06-D3(BJ)": -3.21, "rev-vdW-DF2": -3.0, "RPBE": -1.84}, "agreement": "The slab's 3 methods with dispersion agree on the sign, and span 0.39 eV, or 12% of r²SCAN+rVV10's value. RPBE, without dispersion, has the same sign as r²SCAN+rVV10."}], "rate_constants": {"about": "log₁₀ of rates in s⁻¹ over one saddle at one site, by harmonic transition-state theory. Each takes its method's energies, and r²SCAN+rVV10's quantum vibrations of the atoms that the zero-point terms cover, with those under 50 cm⁻¹ raised to that. The spread is that of the methods with dispersion. It isn't the whole error, since tunnelling, other paths, anharmonic motion and the other atoms' entropy are left out. None is given where a barrier is too low for the theory, or from a molecule that the method binds by under 3kT. They haven't been checked against measurements, and aren't rates of growth or etching.", "tables": [{"of": "From the gas over the saddle. It's for a free site and an ideal gas at 1 Torr, and holds while adsorbed molecules mostly desorb again. None is given where they would mostly fill the site.", "rates": [{"celsius": 25, "log10_per_second": {"r²SCAN+rVV10": -18.1, "HSE06-D3(BJ)": -26.4, "rev-vdW-DF2": -18.8, "RPBE": -34.4}, "spread_in_decades": 8.3}, {"celsius": 250, "log10_per_second": {"r²SCAN+rVV10": -9.5, "HSE06-D3(BJ)": -14.2, "rev-vdW-DF2": -9.9, "RPBE": -18.8}, "spread_in_decades": 4.7}, {"celsius": 600, "log10_per_second": {"r²SCAN+rVV10": -4.7, "HSE06-D3(BJ)": -7.5, "rev-vdW-DF2": -4.9, "RPBE": -10.2}, "spread_in_decades": 2.8}]}, {"of": "From the path's start over the saddle. The molecule can desorb instead, so this doesn't rank gases by how readily they react.", "rates": [{"celsius": 25, "log10_per_second": {"r²SCAN+rVV10": -13.2, "HSE06-D3(BJ)": -19.4, "rev-vdW-DF2": -11.4, "RPBE": null}, "spread_in_decades": 8.0}, {"celsius": 250, "log10_per_second": {"r²SCAN+rVV10": -2.3, "HSE06-D3(BJ)": -5.9, "rev-vdW-DF2": -1.3, "RPBE": null}, "spread_in_decades": 4.6}, {"celsius": 600, "log10_per_second": {"r²SCAN+rVV10": 3.5, "HSE06-D3(BJ)": 1.4, "rev-vdW-DF2": null, "RPBE": null}}]}, {"of": "Backwards from the path's end over the saddle.", "rates": [{"celsius": 25, "log10_per_second": {"r²SCAN+rVV10": -59.9, "HSE06-D3(BJ)": -65.2, "rev-vdW-DF2": -54.5, "RPBE": -52.4}, "spread_in_decades": 10.7}, {"celsius": 250, "log10_per_second": {"r²SCAN+rVV10": -28.4, "HSE06-D3(BJ)": -31.5, "rev-vdW-DF2": -25.3, "RPBE": -24.2}, "spread_in_decades": 6.2}, {"celsius": 600, "log10_per_second": {"r²SCAN+rVV10": -11.7, "HSE06-D3(BJ)": -13.5, "rev-vdW-DF2": -9.8, "RPBE": -9.1}, "spread_in_decades": 3.7}]}]}, "states": {"about": "All of these are r²SCAN+rVV10's, unless a key names another method. An atom's number is its place in the cell, and a bonded neighbour is any atom within about 1.3 times the sum of the covalent radii, which at a saddle can be a mere contact. Energies count from the surface before the step, with any arriving gas far away. An imaginary wavenumber is from DFT's curvature along a direction that the optimiser's model gave, so its size is roughly a lower limit. Stiff vibrations are the harmonic ones above 1300 cm⁻¹, of the atoms around the reacting bonds alone. A slab's gap and edges are those of the whole thin slab at its k-points, surface states and underside included, so they aren't the material's own. Where a molecule has no bound empty level, its LUMO is a state of its box. The dipole is the whole cell's, and is positive where its positive end is on top. Bader's charges are from VASP's smooth valence density, in basins that critic2 found, and in tests lay up to 0.23 e from those of our DFT code (about 6% of Si's, and 10% of H's). ", "in_order": [{"state": "the surface before the step", "is": "a minimum", "bonded_neighbours_Å": {"Zr81": "O89 2.00, O79 2.02, O93 2.07, O73 2.12, O65 2.22, O69 2.55", "O89": "Zr81 2.00, Zr88 2.10"}, "bader_charges_e": {"Zr81": 2.62, "O89": -1.29}, "gap_eV": {"r²SCAN+rVV10": 3.98, "HSE06-D3(BJ)": 5.05}, "band_edges_from_the_vacuum_eV": {"r²SCAN+rVV10": {"highest_filled": -7.34, "lowest_empty": -3.37}, "HSE06-D3(BJ)": {"highest_filled": -8.05, "lowest_empty": -3.0}}, "dipole_e_Å": 0.0}, {"state": "the arriving gas", "is": "a molecule of CF₄", "lengths_Å": {"F98–C97": 1.32}, "bonded_neighbours_Å": {"C97": "F100 1.32, F101 1.32, F98 1.32, F99 1.32", "F98": "C97 1.32"}, "bader_charges_e": {"C97": 2.64, "F98": -0.66}, "homo_lumo_gap_eV": {"r²SCAN+rVV10": 10.78, "HSE06-D3(BJ)": 11.86}}, {"state": "the path's start", "is": "a minimum", "energy_eV": -0.37, "lengths_Å": {"F98–C97": 1.37, "Zr81–F98": 2.96, "O89–C97": 3.53}, "bonded_neighbours_Å": {"Zr81": "O89 2.00, O79 2.02, O93 2.08, O73 2.12, O65 2.21, O69 2.55", "O89": "Zr81 2.00, Zr88 2.09", "C97": "F99 1.31, F100 1.31, F101 1.31, F98 1.37", "F98": "C97 1.37, Zr86 2.57"}, "bader_charges_e": {"Zr81": 2.62, "O89": -1.29, "C97": 2.63, "F98": -0.69, "sum over the atoms from the gas": -0.02}, "gap_eV": {"r²SCAN+rVV10": 3.99, "HSE06-D3(BJ)": 5.06}, "dipole_e_Å": 0.22, "other_bonds_since_the_reactants": "Zr86–F98 formed"}, {"state": "the saddle", "is": "a saddle", "energy_eV": 1.16, "lengths_Å": {"F98–C97": 1.96, "Zr81–F98": 2.27, "O89–C97": 2.28}, "imaginary_wavenumber_per_cm": 327, "stiff_vibrations_per_cm": [1382], "bonded_neighbours_Å": {"Zr81": "O79 2.04, O93 2.06, O89 2.12, O73 2.13, O65 2.23, O69 2.49, F98 2.27", "O89": "Zr81 2.12, Zr88 2.13", "C97": "F100 1.28, F101 1.29, F99 1.30", "F98": "Zr86 2.27, Zr81 2.27"}, "bader_charges_e": {"Zr81": 2.67, "O89": -1.21, "C97": 2.44, "F98": -0.69, "sum over the atoms from the gas": -0.18}, "gap_eV": {"r²SCAN+rVV10": 1.86, "HSE06-D3(BJ)": 2.91}, "dipole_e_Å": 0.41, "other_bonds_since_the_reactants": "Zr86–F98 formed"}, {"state": "the path's end", "is": "a minimum", "energy_eV": -3.19, "lengths_Å": {"F98–C97": 2.98, "Zr81–F98": 2.13, "O89–C97": 1.29}, "stiff_vibrations_per_cm": [1382], "bonded_neighbours_Å": {"Zr81": "O93 2.00, O79 2.06, O73 2.14, O69 2.22, O65 2.28, O89 2.44, F98 2.13", "O89": "C97 1.29, Zr88 2.32, Zr81 2.44", "C97": "O89 1.29, F101 1.33, F100 1.33, F99 1.47, Zr88 2.85", "F98": "Zr81 2.13, Zr86 2.15"}, "bader_charges_e": {"Zr81": 2.7, "O89": -1.31, "C97": 2.48, "F98": -0.76, "sum over the atoms from the gas": -0.25}, "gap_eV": {"r²SCAN+rVV10": 3.93, "HSE06-D3(BJ)": 5.0}, "dipole_e_Å": -0.17, "other_bonds_since_the_reactants": "Zr86–F98, Zr88–C97 and Zr88–F99 formed, and Zr81–O89 parted"}]}, "structures": {"about": "Positions in Å of the reacting groups and the atoms that hold them, with the vacuum along +z. The minima and saddles are r²SCAN+rVV10's. The slab is periodic in its plane, so two bonded atoms may be printed a cell apart.", "the path's start": "O65 0.83 3.65 13.02; O69 2.92 1.25 13.37; O73 3.18 3.94 14.02; O79 0.20 1.52 14.30; Zr81 1.62 2.82 14.91; Zr86 4.04 5.47 15.11; Zr88 -1.09 5.47 15.08; O89 0.40 4.16 15.75; O93 2.78 1.47 15.99; C97 2.72 4.68 18.36; F98 3.04 4.21 17.11; F99 1.58 5.32 18.30; F100 2.63 3.64 19.16; F101 3.69 5.48 18.74", "the saddle": "O65 0.83 3.69 13.07; O69 2.90 1.28 13.37; O73 3.23 3.92 13.90; O79 0.20 1.58 14.36; Zr81 1.72 2.83 14.92; Zr86 3.97 5.45 15.13; Zr88 -1.14 5.51 15.07; O89 0.36 4.20 15.79; O93 2.77 1.40 15.98; C97 1.37 4.87 17.73; F98 2.71 4.14 16.49; F99 0.51 5.84 17.58; F100 0.91 3.77 18.21; F101 2.38 5.31 18.38", "the path's end": "O65 0.88 3.69 13.11; O69 2.88 1.30 13.36; O73 3.33 3.90 13.79; O79 0.24 1.60 14.41; Zr81 1.95 2.66 14.85; Zr86 3.96 5.42 15.14; Zr88 -1.37 5.64 15.09; O89 0.30 4.19 15.81; O93 2.83 1.24 15.96; C97 -0.05 4.02 17.04; F98 2.83 3.98 16.27; F99 -1.48 4.37 17.10; F100 0.04 2.77 17.50; F101 0.50 4.84 17.94"}, "run_times": ["search for the step's paths with the learned potential PET-MAD and D3(BJ) (101 atoms): 2,273 s on 16 vCPUs (Intel Xeon).", "starts for a second search with the learned potential PET-MAD and D3(BJ) (101 atoms): 362 s on 8 vCPUs (AMD EPYC).", "searches for saddles and their ends with a learned potential, and not DFT (101 atoms): 115 s on one shared H100.", "r²SCAN+rVV10 relaxation in VASP, with the learned potential PET-MAD choosing the steps, 7 runs (96 to 101 atoms): 267 to 487 s each on 32 vCPUs (AMD EPYC, Intel Xeon).", "r²SCAN+rVV10 single point in VASP, after a rough start in RPBE, 10 runs (96 to 101 atoms): 199 to 689 s each on 32 vCPUs (AMD EPYC, Intel Xeon).", "r²SCAN+rVV10 relaxation of a molecule in VASP, with the learned potential PET-MAD choosing the steps (5 atoms): 335 s on 8 vCPUs (AMD EPYC).", "r²SCAN+rVV10 single point of a molecule in VASP, after a rough start in RPBE (5 atoms): 136 s on 8 vCPUs (AMD EPYC).", "r²SCAN+rVV10 search for saddles and their ends in VASP, with the learned potential PET-MAD choosing the steps (101 atoms): 12,519 s on 32 vCPUs (AMD EPYC).", "rev-vdW-DF2 single point in VASP, after a rough start in RPBE, 5 runs (96 to 101 atoms): 180 to 789 s each on 16 vCPUs (AMD EPYC, Intel Xeon).", "RPBE single point in VASP, after a rough start in RPBE, 5 runs (96 to 101 atoms): 158 to 401 s each on 16 vCPUs (AMD EPYC, Intel Xeon).", "HSE06-D3(BJ) single point in VASP, after a rough start in RPBE, 5 runs (96 to 101 atoms): 572 to 3,388 s each on 32 vCPUs (AMD EPYC, Intel Xeon).", "rev-vdW-DF2 single point of a molecule in VASP, after a rough start in RPBE (5 atoms): 41 s on 8 vCPUs (AMD EPYC).", "RPBE single point of a molecule in VASP, after a rough start in RPBE (5 atoms): 19 s on 8 vCPUs (AMD EPYC).", "HSE06-D3(BJ) single point of a molecule in VASP, after a rough start in RPBE (5 atoms): 29 s on 8 vCPUs (AMD EPYC).", "r²SCAN+rVV10 force constants by finite differences in VASP, 4 runs (96 to 101 atoms): 3,909 to 6,221 s each on 32 vCPUs (AMD EPYC).", "r²SCAN+rVV10 force constants by finite differences in VASP (5 atoms): 697 s on 8 vCPUs (AMD EPYC)."]}